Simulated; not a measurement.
{"formula": "AuAsTe", "space_group": "Pca2_1", "property": "Seebeck coefficient against doping and temperature", "of": {"carriers": "holes"}, "method": {"name": "Boltzmann equation at a constant relaxation time, on r²SCAN's bands with spin–orbit coupling and without rVV10", "program": "The DFT code and BoltzTraP2 26.3.1", "known_error": "In our tests on 18 doped crystals with gaps under 1 eV in r²SCAN, it missed 76 measured coefficients by 24 μV/K in the median, and nine in ten by under 100. Our checks add no k-points between the lines that a note describes, so a value can occasionally be off by several times what they show, above all where many bands cross near an edge, as in a supercell."}, "notes": ["The undoped values hang on the gap, and the coefficient above all on the assumption that electrons and holes have the same relaxation time. At 300 K they hold only for a perfect crystal, since a real one's defects can outnumber so few carriers.", "Each mass is that of one parabolic band with as many holes and the same conductivity or Seebeck coefficient. Those are of the holes alone, and count the undoped crystal's own among them.", "The values without an axis are for grains of all orientations side by side.", "While one sign of carrier conducts, the coefficient depends on how the relaxation time changes with energy, and not on its length. The second set of values has scattering in proportion to the density of states, which in doped crystals missed measurements by more, nearly always falling short, and sometimes had the wrong sign.", "The highest power factor is sought among the dopings of 10¹⁷ to 10²¹ per cm³ that give the coefficient the carriers' own sign, and leave the Fermi level within 0.5 eV of the gap.", "Doping only moves the Fermi level in the static crystal's bands, which is crude at 10²¹ per cm³. Phonon drag and polarons are left out, and whether the crystal can be so doped or so heated isn't calculated.", "The remaining notes are on the crystal's structure and ground state.", "Without spin–orbit coupling, a narrow gap in r²SCAN+rVV10 of a compound of Sb, Te, Hg or Tl can be too wide as well as too narrow."], "caution": "Some of these results are doubtful; see the notes after them.", "values": {"net_doping_per_cm3": [1e+18, 1e+19, 1e+20, 1e+21], "seebeck_coefficient_microvolt_per_K": {"300 K": [532, 338, 163, 49], "600 K": [354, 437, 251, 96], "900 K": [-24, 234, 302, 136]}, "seebeck_coefficient_with_scattering_by_density_of_states_microvolt_per_K": {"300 K": [436, 246, 98, 19], "600 K": [-3, 346, 177, 41], "900 K": [-214, -33, 217, 71]}, "seebeck_coefficient_by_axis_microvolt_per_K": {"a": {"300 K": [543, 348, 172, 56], "600 K": [450, 452, 264, 103], "900 K": [105, 322, 312, 136]}, "b": {"300 K": [506, 313, 146, 31], "600 K": [317, 411, 227, 75], "900 K": [-99, 166, 278, 121]}, "c": {"300 K": [554, 356, 170, 50], "600 K": [279, 442, 256, 100], "900 K": [-80, 189, 309, 146]}}, "conductivity_over_relaxation_time_1e18_per_ohm_m_s": {"300 K": [0.066, 0.66, 6.0, 43], "600 K": [0.081, 0.53, 5.1, 39], "900 K": [0.64, 0.74, 4.3, 35]}, "conductivity_over_relaxation_time_by_axis_1e18_per_ohm_m_s": {"a": {"300 K": [0.073, 0.73, 6.9, 59], "600 K": [0.091, 0.65, 6.3, 54], "900 K": [0.64, 0.86, 5.6, 48]}, "b": {"300 K": [0.072, 0.7, 5.7, 30], "600 K": [0.073, 0.47, 4.3, 26], "900 K": [0.58, 0.63, 3.3, 24]}, "c": {"300 K": [0.054, 0.54, 5.4, 40], "600 K": [0.079, 0.48, 4.6, 37], "900 K": [0.7, 0.74, 4.0, 34]}}, "undoped_seebeck_coefficient_microvolt_per_K": {"300 K": -160, "600 K": -87, "900 K": -58}, "undoped_seebeck_coefficient_with_scattering_by_density_of_states_microvolt_per_K": {"300 K": -577, "600 K": -343, "900 K": -227}, "undoped_seebeck_coefficient_by_axis_microvolt_per_K": {"a": {"300 K": 26, "600 K": 64, "900 K": 70}, "b": {"300 K": null, "600 K": -124, "900 K": -131}, "c": {"300 K": -382, "600 K": -184, "900 K": -112}}, "undoped_conductivity_over_relaxation_time_1e18_per_ohm_m_s": {"300 K": 0.00016, "600 K": 0.067, "900 K": 0.65}, "undoped_conductivity_over_relaxation_time_by_axis_1e18_per_ohm_m_s": {"a": {"300 K": 0.00015, "600 K": 0.063, "900 K": 0.64}, "b": {"300 K": 0.00016, "600 K": 0.062, "900 K": 0.6}, "c": {"300 K": 0.00018, "600 K": 0.076, "900 K": 0.72}}, "undoped_carriers_of_each_sign_per_cm3": {"300 K": 970000000000000.0, "600 K": 4.9e+17, "900 K": 6e+18}, "fermi_level_below_the_valence_band_top_eV": {"300 K": [-0.09, -0.02, 0.05, 0.21], "600 K": [-0.24, -0.13, 0.0, 0.19], "900 K": [-0.29, -0.24, -0.07, 0.16]}, "conductivity_mass_in_electron_masses": {"300 K": [0.42, 0.43, 0.47, 0.66], "600 K": [0.53, 0.53, 0.55, 0.72], "900 K": [0.64, 0.64, 0.66, 0.8]}, "seebeck_mass_in_electron_masses": {"300 K": [1.4, 1.4, 1.5, 1.6], "600 K": [1.6, 1.6, 1.6, 1.7], "900 K": [1.7, 1.7, 1.7, 1.8]}, "highest_power_factor_over_relaxation_time_1e10_W_per_m_K2_s": {"300 K": 16, "600 K": 41, "900 K": 66}, "doping_at_that_power_factor_per_cm3": {"300 K": 2e+20, "600 K": 4e+20, "900 K": 7e+20}, "seebeck_coefficient_at_that_power_factor_microvolt_per_K": {"300 K": 129, "600 K": 150, "900 K": 156}, "gap_of_these_bands_eV": 0.51}, "structure": {"cell": {"a": 8.308, "b": 6.221, "c": 6.029}, "sites": [["Au", "4a", 0.0042, 0.2318, 0], ["As", "4a", 0.103, 0.1261, 0.3799], ["Te", "4a", 0.1007, 0.636, 0.0986]], "relaxed_in": "r²SCAN+rVV10", "starting_structure": "a calculated one from the Alexandria database"}, "ground_state": {"method": "r²SCAN+rVV10", "program": "dft", "energy_above_hull_meV_per_atom": 33, "magnetic_order": "none"}, "notes_on_the_results": {"notes": ["The undoped crystal's own electrons and holes change the coefficient by 10 μV/K or more up to 10¹⁸ per cm³ at 600 K and up to 10¹⁹ at 900 K, and the second set's often at heavier doping and lower temperature too. Those values, of which some even have their sign reversed, hang on the gap, and on giving electrons and holes the same relaxation time. r²SCAN usually makes a gap too narrow. HSE06 gives these bands a gap of 0.72 eV.", "The bands have a gap of 0.51 eV, against a gap of 0.49 eV without spin–orbit coupling.", "Within 0.3 eV of their top, the valence bands have maxima at a point near k = (0, 0.32, 0) (2 valleys), at a point near k = (0, 0.07, 0.32) (2 valleys, in one spin–orbit branch, 0.02 eV lower), at a point near k = (0, 0, 0.32) (2 valleys, in one spin–orbit branch, 0.03 eV lower), at a point near k = (0.04, 0.5, 0.45) (2 valleys, 0.14 eV lower) and further off at other points. Here k is in the reciprocal axes of the conventional cell. Valleys with a barrier of under 15 meV between them count as one. Where the coupling parts the spins, a valley that is named for a point may lie beside it. Where two bands cross, the interpolation can make the crossing look like a valley.", "The sums count the calculated bands' states within 1.2 eV of the band edges, with BoltzTraP2's limit on the Fermi function's argument (fd._FD_XMAX) set to 60. For the second set, our script finds the mean squared velocity at each energy in bins of 0.005 meV, on up to eight randomly shifted k-meshes.", "BoltzTraP2 interpolated the bands from 1,263 k-points that symmetry leaves distinct, and misses further points near the edges by about 4 meV. The crystal's lattice planes lie up to 8.3 Å apart, so each k-point near a band edge was put on a line of 12 across the zone, at right angles to those planes. As a check, the sums were repeated with lines of half as many, and with a Fourier series that is smoother from one line to the next, each time with other random shifts. That changes the given tables of Seebeck coefficients and conductivities by 4% or less, with a coefficient's size taken as at least 86 μV/K and at most 500. Any that it changes by over 5%, or doesn't give, is null, as is an axis's coefficient wherever its conductivity is. So is any mass or power factor that rests on one, or itself changes by over 10%, or whose best doping isn't settled."]}, "run_times": {"this_property": ["r²SCAN single point, 2 runs (12 atoms): 16 s (36 k-points) and 33 s (108 k-points) on 4 vCPUs (AMD EPYC).", "r²SCAN single point with band energies (12 atoms, 72 k-points, bands at 109 k-points): 27 s on 16 vCPUs (AMD EPYC).", "r²SCAN single point with band energies, 2 runs (12 atoms, 72 k-points): 42 s (bands at 47 k-points) and 49 s (bands at 30 k-points) on 4 vCPUs (AMD EPYC).", "r²SCAN+SOC single point with band energies, 5 runs (12 atoms, 72 k-points): from 23 s (bands at 32 k-points) to 2.5 min (bands at 127 k-points) on 16 vCPUs, summing to 7.7 min.", "r²SCAN+SOC single point with band energies, 5 runs (12 atoms, 72 k-points): from 3.0 min to 4.4 min (both of those: bands at 160 k-points) on 16 vCPUs (Intel Xeon), summing to 18 min.", "BoltzTraP2, band interpolation and Boltzmann transport, 3 runs (12 atoms, 18 bands): from 27 s to 50 s (both of those: 1,263 irreducible k-points) on 4 vCPUs (AMD EPYC), summing to 2.1 min.", "BoltzTraP2, band interpolation and search for valleys (12 atoms, 18 bands, 468 irreducible k-points): 8 s on 4 vCPUs (Intel Xeon).", "Together these used 7.4 vCPU-hours."]}}